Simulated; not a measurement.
{"formula": "YNi5Ge2", "space_group": "Immm", "property": "orbital make-up of the electronic states", "method": {"name": "r²SCAN, with Löwdin's projections of the states", "program": "our DFT code", "known_error": "In our tests on 61 crystals, our DFT code and VASP agreed within 0.05 eV on a centre and 1 point on a share nine times in ten, but another choice of orbitals often changes a share by 10 to 60% of itself, and typically moves a centre by 0.1 eV, or by 0.3 for an early metal's d and 0.7 for a metal's p."}, "notes": ["Our DFT code projects the states on free atoms' orbitals, made orthogonal by Löwdin's method, and our own script averages over energy, so counts and shares are approximate.", "A shell's centre is the mean energy of the middle 80% of its filled states, over all its element's atoms, and its marks are the means around their 10% and 90% points. Its count includes its share of the bonds, so a formally empty shell has one too.", "Energies are from the Fermi level, and states are counted down to −12 eV, or −17 for Y 4d, Ge 4s and Ge 4p. A shell may have gaps between its marks, so its centre is a mean and needn't be a level. Weight in a distant band can pull a mark far out, and the centre too.", "Densities of states are of both spins, and are converged to about 5%, except beside narrow peaks and in dips. Those at the Fermi level are averaged over about 0.1 eV, so beside a steep edge they take in its tail.", "The rest of the states lies in shells that aren't named, such as most elements' outer s, or in no orbital, as between the atoms. Most metals' empty p shells aren't projected on, so their neighbours' counts and shares take in part of that weight.", "The d shell of Y is wide enough to take in part of the neighbours' states, so its weight in the filled states and at the Fermi level can be too high."], "structure": {"cell": {"a": 3.634, "b": 6.614, "c": 9.175}, "sites": [["Y", "2a", 0, 0, 0], ["Ni", "2d", 0.5, 0, 0.5], ["Ni", "8l", 0, 0.1861, 0.3592], ["Ge", "4j", 0.5, 0, 0.2509]], "relaxed_in": "r²SCAN", "starting_structure": "a calculated one from the Alexandria database"}, "values": {"filled_shells": {"Y 4d": {"electrons_per_atom": 2.2, "centre_eV": -2.78, "lower_mark_eV": -7.4, "upper_mark_eV": -0.6}, "Ni 3d": {"electrons_per_atom": 8.9, "centre_eV": -2.07, "lower_mark_eV": -3.7, "upper_mark_eV": -0.9}, "Ge 4s": {"electrons_per_atom": 1.4, "centre_eV": -9.76, "lower_mark_eV": -11.2, "upper_mark_eV": -4.6}, "Ge 4p": {"electrons_per_atom": 3.2, "centre_eV": -4.15, "lower_mark_eV": -6.1, "upper_mark_eV": -1.4}}, "states_at_the_fermi_level_per_eV_per_atom": 0.59, "mean_states_per_eV_per_atom_in_ranges_from_the_fermi_level": {"−1.5 to 0 eV": 1.34, "−0.3 to 0 eV": 0.45, "0 to 0.3 eV": 0.69, "0 to 1.5 eV": 0.52}, "shares_at_the_fermi_level_percent": {"Ni 3d": 70, "Ge 4p": 14, "Y 4d": 7, "Ge 4s": 1, "the rest": 8}, "states_at_the_fermi_level_per_eV_per_atom_of_its_element": {"Y 4d": 0.34, "Ni 3d": 0.67, "Ge 4s": 0.018, "Ge 4p": 0.33}}, "ground_state": {"method": "r²SCAN", "program": "our DFT code", "energy_above_hull_meV_per_atom": 54, "magnetic_order": "none"}, "notes_on_the_results": {"notes": ["Within 1.5 eV of the Fermi level the density of states, per eV and atom and averaged over about 0.1 eV, is highest (2.69) at −1.30 eV. Within 1.5 eV of the Fermi level it is lowest (0.34) at the upper end of that range."]}, "run_times": {"this_property": ["Our DFT code, r²SCAN single point with density of states (8 atoms, 11×11×11 k-mesh, 21×21×21 k-mesh for the density of states): 33 s on 16 vCPUs (AMD EPYC)."]}}